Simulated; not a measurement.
{"formula": "Sc2Mg2CuAuZn2", "space_group": "P-4m2", "property": "plasma frequency and Fermi velocity", "method": {"name": "r²SCAN", "program": "The DFT code and BoltzTraP2 26.3.1", "known_error": "In our tests on 28 metals, its plasma frequencies missed the measured ones by 13% in the median and were mostly too high, most of all in the magnets Fe and FeSn, at 1.7 and 2.6 times the measured."}, "notes": ["BoltzTraP2 interpolated the bands from 356 irreducible k-points. The sums over the Fermi surface are at 300 K, without spin–orbit coupling. The plasma frequency is Drude's, unscreened. All electrons are taken to have one mean free path λ, which isn't calculated. Correlations that make electrons heavier are left out."], "structure": {"cell": {"a": 4.598, "c": 6.543}, "sites": [["Sc", "2g", 0, 0.5, 0.2436], ["Mg", "2g", 0, 0.5, 0.7554], ["Cu", "1a", 0, 0, 0], ["Au", "1c", 0.5, 0.5, 0.5], ["Zn", "1b", 0.5, 0.5, 0], ["Zn", "1d", 0, 0, 0.5]], "relaxed_in": "r²SCAN", "starting_structure": "a calculated one from the Open Quantum Materials Database"}, "values": {"plasma_frequency_eV": 5.11, "rms_fermi_velocity_1e5_m_per_s": 5.93, "resistivity_times_mean_free_path_1e-16_ohm_m2": 12.0, "lowest_plasma_frequency_eV": 4.98, "highest_plasma_frequency_eV": 5.18, "resistivity_times_mean_free_path_along_best_axis_1e-16_ohm_m2": 11.7, "resistivity_times_mean_free_path_along_worst_axis_1e-16_ohm_m2": 12.7}, "ground_state": {"method": "r²SCAN", "program": "dft", "energy_above_hull_meV_per_atom": 24, "magnetic_order": "none"}, "notes_on_the_results": {"notes": ["The plasma frequency is 5.18 eV in the ab plane and 4.98 along c, with a root mean square of 5.11. On their own k-mesh, these sums have 0.49 states per eV and atom at the Fermi level.", "The resistivity times λ is 11.7 × 10⁻¹⁶ Ω m² in the ab plane and 12.7 along c, with a harmonic mean of 12.0."]}, "run_times": {"this_property": ["r²SCAN single point with band energies, 2 runs (8 atoms, 288 k-points): 21 s (bands at 60 k-points) and 29 s (bands at 144 k-points) on 4 vCPUs (AMD EPYC).", "r²SCAN single point with band energies, 3 runs (8 atoms, 288 k-points): from 12 s (bands at 356 k-points) to 17 s (bands at 320 k-points) on 16 vCPUs (AMD EPYC), summing to 46 s.", "BoltzTraP2, band interpolation and Boltzmann transport, 3 runs (8 atoms, 6 bands): from 8 s (144 irreducible k-points) to 9 s (356 irreducible k-points) on 4 vCPUs (AMD EPYC), summing to 26 s.", "Together these used 17 vCPU-minutes."]}}